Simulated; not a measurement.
{"material": "amorphous Ga₀.₉Zr₀.₁O₁.₅₅ on monolayer WS₂", "family": "amorphous insulators on monolayer channels", "design": {"channel": "WS2", "host": "Ga", "guest": "Zr", "share": 0.1, "nitrogen": 0}, "what": "one cell of amorphous Ga₀.₉Zr₀.₁O₁.₅₅", "formula": "Ga42Zr5O73", "method": "Quenched from the melt with the learned potential PET-MAD, which also gave the vibrations, and relaxed with its cell in r²SCAN (our DFT code). The gap with vibrations is from one snapshot, so its difference from the gap at rest is noisy. A gap is at Γ. It passes over one filled level for every 20 anions, and up to as many empty ones that are spread over fewer than ten atoms. The optical permittivity is from r²SCAN in VASP.", "check_against_measurements": {"summary": "This method failed its check, against 20 barriers for holes by photoemission on MoS₂ and WS₂ of one or more layers. A change of insulator was 1.31 eV off (root mean square), where 0.5 was allowed and predicting no change gives 1.28. The values were 1.0 eV off, and the worst, one each of TiO₂ and ZnO, 2.5 eV. Three changes of channel on silica were 0.95 eV off, against 0.57. Six conduction edges by internal photoemission were from 0.4 eV too low to 1.4 eV too high. These figures are from before hydrogen was tethered to the anions in the melt. The channel's gap, which the barrier for electrons subtracts, is unchecked, as are the density, the permittivity and the bonds.", "properties": {}}, "caveats": ["By our own rule, a cell is partly crystallised if its cations' strongest Bragg peak is over half a perfect crystal's. Glassy ones have 0.15 to 0.4 of it, and some lie between.", "The hybrid's gaps of these glasses can miss those of real films by about 2 eV either way. Silica's is 9.9 eV against a measured 8.9 (Afanas'ev and Stesmans, 2000)."], "quench_ps": 14.1, "partly_crystallised": false, "density_g_cm3": 4.909, "optical_permittivity_zz": 3.389, "gap_ev": {"r2scan": 2.71, "hse06": 3.856, "dielectric_dependent_pbe0": 5.044, "dielectric_dependent_pbe0_with_vibrations": 4.758}, "cations": {"Ga": {"anions_around": 4.405, "median_bond_angstrom": 1.874}, "Zr": {"anions_around": 6.6, "median_bond_angstrom": 2.14}}, "largest_force_left_ev_angstrom": 0.022, "structure_from_learned_potential": {"lattice_angstrom": [[11.622, 0.0, 0.0], [0.0, 11.622, 0.0], [0.0, 0.0, 11.622]], "sites_fractional": [["O", 0.6974, 0.7003, 0.0152], ["O", 0.4423, 0.0657, 0.8909], ["O", 0.619, 0.2574, 0.9446], ["O", 0.6668, 0.6035, 0.5629], ["Ga", 0.032, 0.0561, 0.2559], ["O", 0.5299, 0.6545, 0.877], ["Ga", 0.2297, 0.2254, 0.3611], ["O", 0.4575, 0.6973, 0.1328], ["Ga", 0.2855, 0.6645, 0.1489], ["O", 0.4332, 0.6831, 0.6441], ["O", 0.3369, 0.121, 0.3018], ["O", 0.6157, 0.4919, 0.0811], ["Ga", 0.9273, 0.2945, 0.8115], ["O", 0.707, 0.9841, 0.3316], ["Ga", 0.649, 0.0683, 0.2003], ["O", 0.9986, 0.4291, 0.3464], ["Ga", 0.6621, 0.755, 0.8651], ["Ga", 0.9434, 0.8821, 0.825], ["Ga", 0.1853, 0.1914, 0.8556], ["Ga", 0.97, 0.9067, 0.5055], ["Ga", 0.6443, 0.5892, 0.4105], ["O", 0.8336, 0.8182, 0.4661], ["Ga", 0.9707, 0.2798, 0.3354], ["Ga", 0.7806, 0.518, 0.7079], ["O", 0.0853, 0.8742, 0.8954], ["Ga", 0.4587, 0.2166, 0.3637], ["Ga", 0.8614, 0.9477, 0.0725], ["O", 0.2131, 0.3418, 0.2458], ["Ga", 0.4098, 0.3392, 0.7483], ["O", 0.8999, 0.2808, 0.9614], ["O", 0.3377, 0.9337, 0.1229], ["Ga", 0.0004, 0.6858, 0.6259], ["O", 0.6608, 0.7151, 0.3084], ["O", 0.0848, 0.1735, 0.3837], ["O", 0.4887, 0.0898, 0.4712], ["O", 0.3345, 0.2836, 0.4681], ["Ga", 0.5562, 0.6342, 0.0331], ["Ga", 0.4383, 0.5847, 0.7625], ["O", 0.5991, 0.1931, 0.2794], ["O", 0.22, 0.0855, 0.7394], ["O", 0.5217, 0.2338, 0.7087], ["O", 0.4519, 0.441, 0.8701], ["Ga", 0.7534, 0.4749, 0.1715], ["Ga", 0.8186, 0.0825, 0.4382], ["O", 0.2469, 0.5133, 0.426], ["O", 0.3358, 0.8763, 0.4848], ["O", 0.0067, 0.9908, 0.0998], ["O", 0.5946, 0.8382, 0.5241], ["O", 0.1104, 0.4771, 0.9629], ["O", 0.9094, 0.055, 0.5709], ["O", 0.6827, 0.0924, 0.7939], ["Ga", 0.1426, 0.4752, 0.3175], ["Zr", 0.2076, 0.7487, 0.8595], ["O", 0.9774, 0.6565, 0.972], ["O", 0.3144, 0.8882, 0.9107], ["O", 0.4322, 0.2956, 0.0612], ["O", 0.9308, 0.9873, 0.3593], ["O", 0.4458, 0.3738, 0.3004], ["O", 0.9199, 0.8228, 0.6764], ["Zr", 0.3955, 0.4571, 0.4647], ["Ga", 0.4503, 0.8252, 0.5954], ["Ga", 0.6917, 0.3104, 0.3429], ["Zr", 0.7439, 0.7517, 0.6135], ["O", 0.4038, 0.4578, 0.647], ["Ga", 0.4455, 0.9322, 0.0081], ["O", 0.4974, 0.8952, 0.3085], ["Ga", 0.8578, 0.221, 0.0933], ["O", 0.8768, 0.5654, 0.1369], ["O", 0.1609, 0.9652, 0.2427], ["O", 0.7602, 0.663, 0.7747], ["O", 0.9191, 0.4529, 0.7824], ["O", 0.1929, 0.1036, 0.9834], ["O", 0.0608, 0.2277, 0.7564], ["O", 0.5807, 0.3119, 0.4689], ["Zr", 0.3215, 0.9339, 0.3001], ["O", 0.1397, 0.5856, 0.2018], ["Ga", 0.0605, 0.0784, 0.6803], ["Ga", 0.2762, 0.4635, 0.9329], ["Ga", 0.8466, 0.7089, 0.0524], ["Ga", 0.5463, 0.3905, 0.9855], ["O", 0.7077, 0.4708, 0.3262], ["O", 0.6727, 0.4227, 0.7686], ["O", 0.3282, 0.5056, 0.0821], ["Ga", 0.8061, 0.0829, 0.6927], ["Ga", 0.5783, 0.9764, 0.7997], ["O", 0.2488, 0.8382, 0.7103], ["Ga", 0.6699, 0.2651, 0.7896], ["O", 0.5343, 0.047, 0.0982], ["Ga", 0.4983, 0.1641, 0.9997], ["O", 0.8758, 0.6, 0.5972], ["O", 0.2055, 0.7441, 0.038], ["O", 0.2759, 0.3221, 0.8429], ["Ga", 0.775, 0.8275, 0.3175], ["Ga", 0.5771, 0.9643, 0.4331], ["O", 0.7681, 0.3199, 0.1798], ["Ga", 0.4851, 0.7307, 0.2908], ["O", 0.9387, 0.0348, 0.784], ["O", 0.6977, 0.0829, 0.5535], ["Zr", 0.1727, 0.9473, 0.0461], ["O", 0.5716, 0.8808, 0.9302], ["O", 0.1071, 0.9825, 0.5598], ["O", 0.0757, 0.7675, 0.5112], ["O", 0.8425, 0.8219, 0.1737], ["Ga", 0.5742, 0.1857, 0.5662], ["O", 0.9738, 0.1966, 0.1985], ["O", 0.8434, 0.8542, 0.9457], ["O", 0.085, 0.652, 0.7556], ["Ga", 0.2012, 0.8537, 0.5618], ["O", 0.8141, 0.2436, 0.7131], ["Ga", 0.037, 0.5591, 0.0881], ["Ga", 0.3252, 0.9766, 0.7773], ["O", 0.4583, 0.9535, 0.6942], ["O", 0.4852, 0.5971, 0.3872], ["O", 0.3157, 0.7516, 0.2816], ["Ga", 0.014, 0.5503, 0.8538], ["O", 0.7776, 0.0776, 0.1064], ["O", 0.68, 0.8604, 0.7398], ["O", 0.2942, 0.5949, 0.8447], ["O", 0.8267, 0.235, 0.396], ["Ga", 0.353, 0.3767, 0.1754]]}, "structure_after_r2scan": {"lattice_angstrom": [[11.865, 0.017, -0.054], [0.017, 11.403, -0.299], [-0.054, -0.299, 11.389]], "sites_fractional": [["O", 0.7016, 0.6926, 0.0008], ["O", 0.4411, 0.0767, 0.8648], ["O", 0.6113, 0.2485, 0.9588], ["O", 0.655, 0.6091, 0.5566], ["Ga", 0.0352, 0.0597, 0.2645], ["O", 0.5378, 0.6583, 0.8493], ["Ga", 0.2285, 0.2403, 0.3757], ["O", 0.48, 0.7365, 0.0982], ["Ga", 0.2556, 0.6631, 0.1536], ["O", 0.4123, 0.6638, 0.6035], ["O", 0.3337, 0.1367, 0.3058], ["O", 0.608, 0.5003, 0.0912], ["Ga", 0.9312, 0.2878, 0.82], ["O", 0.707, 0.9824, 0.3252], ["Ga", 0.6481, 0.0677, 0.1951], ["O", 0.9989, 0.438, 0.371], ["Ga", 0.6727, 0.7656, 0.8584], ["Ga", 0.9476, 0.8763, 0.8231], ["Ga", 0.1953, 0.1922, 0.8607], ["Ga", 0.9651, 0.8979, 0.5014], ["Ga", 0.6331, 0.6, 0.3999], ["O", 0.8317, 0.8079, 0.456], ["Ga", 0.9691, 0.2858, 0.3546], ["Ga", 0.7913, 0.5118, 0.7183], ["O", 0.0886, 0.8759, 0.8914], ["Ga", 0.4586, 0.2322, 0.3706], ["Ga", 0.8692, 0.9454, 0.0752], ["O", 0.2057, 0.3507, 0.2554], ["Ga", 0.4214, 0.3407, 0.7618], ["O", 0.9043, 0.2902, 0.9741], ["O", 0.3373, 0.9413, 0.1263], ["Ga", 0.9982, 0.6715, 0.6145], ["O", 0.6573, 0.7138, 0.2881], ["O", 0.0875, 0.1823, 0.3969], ["O", 0.4838, 0.0985, 0.4726], ["O", 0.3351, 0.3066, 0.4783], ["Ga", 0.5611, 0.6295, 0.007], ["Ga", 0.4338, 0.5961, 0.7457], ["O", 0.5954, 0.1961, 0.2781], ["O", 0.2208, 0.0741, 0.7447], ["O", 0.5336, 0.2402, 0.7152], ["O", 0.454, 0.4423, 0.8974], ["Ga", 0.748, 0.4771, 0.1727], ["Ga", 0.8167, 0.0804, 0.4372], ["O", 0.2429, 0.5375, 0.4339], ["O", 0.3257, 0.876, 0.4777], ["O", 0.0112, 0.9923, 0.1023], ["O", 0.5915, 0.8339, 0.5116], ["O", 0.1201, 0.4747, 0.9603], ["O", 0.8952, 0.039, 0.572], ["O", 0.6825, 0.0898, 0.7977], ["Ga", 0.1351, 0.4871, 0.3302], ["Zr", 0.2075, 0.7483, 0.853], ["O", 0.9783, 0.6483, 0.9691], ["O", 0.3241, 0.8788, 0.9122], ["O", 0.422, 0.2849, 0.0758], ["O", 0.932, 0.9861, 0.3575], ["O", 0.4404, 0.3883, 0.309], ["O", 0.925, 0.814, 0.6701], ["Zr", 0.3914, 0.4886, 0.4745], ["Ga", 0.4467, 0.8128, 0.5694], ["Ga", 0.6932, 0.3128, 0.3459], ["Zr", 0.7474, 0.7463, 0.6058], ["O", 0.4137, 0.4549, 0.6572], ["Ga", 0.4536, 0.8862, 0.0279], ["O", 0.495, 0.9038, 0.3073], ["Ga", 0.8592, 0.2198, 0.1], ["O", 0.8725, 0.5578, 0.1307], ["O", 0.164, 0.9694, 0.2487], ["O", 0.7693, 0.6666, 0.7704], ["O", 0.9277, 0.445, 0.7804], ["O", 0.1985, 0.1097, 0.9913], ["O", 0.0659, 0.224, 0.7669], ["O", 0.5843, 0.3201, 0.4719], ["Zr", 0.3255, 0.9519, 0.305], ["O", 0.1212, 0.5881, 0.2064], ["Ga", 0.0655, 0.0698, 0.692], ["Ga", 0.2868, 0.4679, 0.9358], ["Ga", 0.8466, 0.7009, 0.0427], ["Ga", 0.537, 0.3782, 0.0146], ["O", 0.7075, 0.4754, 0.3296], ["O", 0.6857, 0.423, 0.7848], ["O", 0.3221, 0.5135, 0.0956], ["Ga", 0.805, 0.0706, 0.7012], ["Ga", 0.5721, 0.9787, 0.794], ["O", 0.2483, 0.8295, 0.7041], ["Ga", 0.675, 0.2637, 0.8054], ["O", 0.5326, 0.0326, 0.0951], ["Ga", 0.4877, 0.1487, 0.0008], ["O", 0.8717, 0.5853, 0.5918], ["O", 0.1972, 0.7478, 0.0369], ["O", 0.2836, 0.3223, 0.842], ["Ga", 0.7707, 0.8239, 0.308], ["Ga", 0.582, 0.9731, 0.4377], ["O", 0.7614, 0.3187, 0.1807], ["Ga", 0.4855, 0.7395, 0.2685], ["O", 0.9407, 0.0323, 0.7895], ["O", 0.6895, 0.0803, 0.5442], ["Zr", 0.1768, 0.9516, 0.0503], ["O", 0.5722, 0.8822, 0.9214], ["O", 0.0994, 0.9747, 0.561], ["O", 0.0716, 0.7545, 0.5009], ["O", 0.8474, 0.8171, 0.1686], ["Ga", 0.5781, 0.1953, 0.5672], ["O", 0.9712, 0.2008, 0.2107], ["O", 0.8465, 0.8502, 0.9406], ["O", 0.0891, 0.6432, 0.7445], ["Ga", 0.1953, 0.8444, 0.555], ["O", 0.8161, 0.2347, 0.7234], ["Ga", 0.0271, 0.5462, 0.0844], ["Ga", 0.3332, 0.9708, 0.7801], ["O", 0.4569, 0.9314, 0.688], ["O", 0.4803, 0.6123, 0.3712], ["O", 0.3233, 0.7525, 0.2673], ["Ga", 0.0287, 0.5434, 0.8466], ["O", 0.7793, 0.0749, 0.1061], ["O", 0.688, 0.867, 0.73], ["O", 0.3017, 0.5966, 0.8428], ["O", 0.8254, 0.2378, 0.4049], ["Ga", 0.3426, 0.38, 0.1861]]}, "run_times": ["r²SCAN and HSE06 on the channel in our DFT code, 2 runs (3 to 12 atoms): 22 to 28 s each on 16 vCPUs (AMD EPYC, Intel Xeon).", "melt, quench and vibrations of the glass with PET-MAD, 6 runs (120 atoms): 2,066 to 2,532 s each on 4 vCPUs (AMD EPYC).", "r²SCAN relaxation of the glass in our DFT code, 6 runs (120 atoms): 149 to 357 s each on 16 vCPUs (AMD EPYC, Intel Xeon).", "levels of the glass in our DFT code, once with HSE06 and twice with dielectric-dependent PBE0, 6 runs (120 atoms): 392 to 522 s each on 16 vCPUs (AMD EPYC).", "melt and quench of the film with PET-MAD, 16 runs (142 atoms): 2,165 to 2,818 s each on 4 vCPUs (AMD EPYC).", "relaxation of the sheet on the film with PET-MAD and D3, 16 runs (178 atoms): 409 to 990 s each on 4 vCPUs (AMD EPYC).", "r²SCAN+rVV10 relaxation of the stack in our DFT code, 16 runs (178 atoms): 64 to 151 s each on 16 vCPUs (AMD EPYC, Intel Xeon)."]}